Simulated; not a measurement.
{"formula": "Sr6N3H2Br", "space_group": "P-3m1", "property": "refractive index and optical absorption", "method": {"name": "r²SCAN by independent particles, moved to HSE06's gap, without excitons, local fields, phonons or spin–orbit coupling", "program": "dft", "known_error": "In our tests on 54 crystals with direct gaps over 1.2 eV, it missed the refractive index measured below the gap by 3% on average, while Abbe numbers were about a quarter too high, and absorption near the edge was often only half the measured."}, "notes": ["The onsets share the error of HSE06's gap. In our tests on 150 semiconductors to which it gave 1 to 4 eV, HSE06 missed the measured gap by 0.3 eV on average, and was up to about 1 eV too narrow in ionic ones.", "The remaining notes are on the crystal's structure and ground state.", "The gap in r²SCAN is typically 20 to 30% too narrow, by our tests."], "structure": {"cell": {"a": 3.852, "c": 19.945}, "sites": [["Sr", "2c", 0, 0, 0.2465], ["Sr", "2d", "1/3", "2/3", 0.0676], ["Sr", "2d", "1/3", "2/3", 0.6183], ["N", "1a", 0, 0, 0], ["N", "2d", "1/3", "2/3", 0.3142], ["H", "2d", "1/3", "2/3", 0.8429], ["Br", "1b", 0, 0, 0.5]], "relaxed_in": "r²SCAN", "starting_structure": "a calculated one, made by putting other elements into a structure from the Materials Project or the Crystallography Open Database and relaxing it with the learned potential PET-OMat"}, "values": {"refractive_index_at_long_wavelengths": 2.16, "electronic_permittivity": 4.68, "refractive_index_at_589_nm": 2.32, "refractive_index_at_589_nm_by_polarisation": {"across c": 2.29, "along c": 2.37}, "birefringence_at_long_wavelengths": 0.048, "birefringence_at_589_nm": 0.076, "abbe_number": 8.4, "onset_of_direct_absorption_at_1_per_μm_eV": 2.89, "onset_above_band_gap_eV": 0.07, "onset_of_direct_absorption_at_10_per_μm_eV": 3.24, "direct_absorption_at_589_nm_per_μm": 0, "efficiency_of_an_ideal_solar_cell_0.5_μm_thick_by_direct_absorption_percent": 5.8}, "ground_state": {"method": "r²SCAN", "program": "dft", "energy_above_hull_meV_per_atom": 4, "magnetic_order": "none"}, "notes_on_the_results": {"notes": ["Every transition is moved up by 0.61 eV, which makes the least direct gap 2.82 eV, as in HSE06. That is also its band gap.", "The transition across r²SCAN's least direct gap, at M, is weak: its Kane energy 2|p|²/m is 0.27 eV, as a mean over polarisations (0.32 across c and 0.16 along c). That is summed over the 6 transitions within about 0.03 eV of the lowest. The first transition at that point whose mean Kane energy is 1 eV or more lies 0.82 eV higher.", "The polarisations' onsets lie close together: their spread, from where one reaches 1 per μm to where all do, is 0.02 eV.", "Up to 10 eV, the mean ε₂, smoothed by 0.1 eV, has peaks of 6.5 at 3.9 eV, 4.4 at 6.0 eV and 4.6 at 9.2 eV.", "Sunlight (AM1.5G) offers 3.0 mA/cm² above the band gap of 2.82 eV, of which a film 500 nm thick on a mirror, with no reflection at its front, absorbs 2.5. With only the radiative loss of a perfect absorber with that gap, a film's efficiency would be 5.8%."]}, "run_times": {"this_property": ["HSE06 single point with band energies (12 atoms, 36 k-points, bands at 4 k-points): 13 s on 16 vCPUs (AMD EPYC).", "r²SCAN single point with independent-particle optics (12 atoms, 144 k-points, 121 bands, k·p interpolation between the k-points): 70 s on 4 vCPUs (Intel Xeon).", "r²SCAN single point with independent-particle optics (12 atoms, 144 k-points, 1 k-point for the optics, 51 empty bands): 32 s on 4 vCPUs (Intel Xeon).", "Together these used 10 vCPU-minutes."]}}